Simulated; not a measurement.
{"formula": "IrSn4", "space_group": "P3_121", "property": "surface energy and work function", "of": {"face": "(1 0 -1 0)", "termination": "half a plane of Sn, with Sn at 0.74 Å beneath it as cut"}, "method": {"name": "r²SCAN on a slab", "program": "dft", "known_error": "In our r²SCAN tests, work functions were 0.2 eV too low on average and up to 0.7 (37 faces of 16 crystals), and five elements' mean surface energies within 21% of measurement; compounds' are untested."}, "notes": ["The surface stress is rough: in our test on one face of a metal, it went from 0.8 to 1.9 N/m with the mesh and the thickness.", "The cut leaves half of one plane on each side, and a face that ends in a whole plane can have very different values.", "The cut breaks 20.3 Sn–Sn (2.98 to 3.37 Å) and 6.8 Ir–Sn (2.76 Å) bonds per nm², for the two new faces together.", "The slab is bare and stoichiometric. A learned potential (PET-OMat) chose its cut and starting positions, from which r²SCAN relaxed it. A reconstruction may have been missed, and no other thickness was tried.", "The values leave out spin–orbit coupling.", "The remaining notes are on the crystal's structure and ground state.", "r²SCAN puts grey tin, the reference for Sn, about 0.1 eV per atom too far below white tin, the metal (against the real difference in Mehl et al., arXiv:2010.07168). So a metal's formation energy can be about 0.1 eV too high for each Sn atom, as our fit to measured intermetallics also finds, with a wide scatter. That changes its energy above the hull only where elemental Sn is a competing phase."], "structure": {"cell": {"a": 6.848, "c": 8.618}, "sites": [["Ir", "3a", 0.3117, 0, "1/3"], ["Sn", "3b", 0.0842, 0, "5/6"], ["Sn", "3b", 0.629, 0, "5/6"], ["Sn", "6c", 0.234, 0.4951, 0.9345]], "relaxed_in": "r²SCAN", "starting_structure": "a calculated one from the Materials Cloud three-dimensional crystals database, as copied in the data set Massive Atomic Diversity", "slab": {"atoms": 30, "thickness_A": 11.9, "surface_cell": {"a": 6.85, "b": 8.62, "gamma": 90.0}}}, "values": {"surface_energy_J_per_m2": 0.86, "work_function_eV": 4.29, "tensile_surface_stress_averaged_over_directions_N_per_m": 0.5, "outer_atoms_move_out_from_slab_middle_A": {"Sn": -0.1}}, "ground_state": {"method": "r²SCAN", "program": "dft", "energy_above_hull_meV_per_atom": 13, "magnetic_order": "none"}, "notes_on_the_results": {"notes": ["Another cut of this face gives 0.84 J/m², as the mean of its two sides.", "Another cut of this face gives 0.9 J/m², as the mean of its two sides."]}, "run_times": {"this_property": ["The learned potential PET-OMat, first guess at the structure, which DFT may not use (15 atoms): 7 s on 4 vCPUs (AMD EPYC).", "The learned potential PET-OMat, screening and relaxations of candidate slabs, 3 runs (at most 112 atoms): from 63 s (1 face) to 4.3 min (12 faces) on 16 vCPUs, summing to 6.5 min.", "r²SCAN relaxation in a fixed cell, 7 runs (cell with vacuum): from 7.5 min (30 atoms, 36 k-points, 8 steps) to 56 min (60 atoms, 24 k-points, 9 steps) on 16 vCPUs, summing to 3.1 h.", "r²SCAN single point, 11 runs: from 18 s (15 atoms, 8×8×8 k-mesh) to 9.1 min (60 atoms, 40 k-points, cell with vacuum) on 16 vCPUs, summing to 41 min.", "Together these used 62 vCPU-hours.", "These runs were for 7 cuts of its faces together."]}}